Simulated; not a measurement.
{"formula": "AuBe12", "space_group": "I4/mmm", "property": "surface energy and work function", "of": {"face": "(1 0 0)", "terminations": ["Be, with Be at 0.63 Å and 4 Be at 0.75 Å beneath it as cut", "AuBe4, with Be at 1.08 Å beneath it as cut"]}, "method": {"name": "r²SCAN on a slab", "program": "dft", "known_error": "In our r²SCAN tests, work functions were 0.2 eV too low on average and up to 0.7 (37 faces of 16 crystals), and five elements' mean surface energies within 21% of measurement; compounds' are untested."}, "notes": ["The surface stress is rough: in our test on one face of a metal, it went from 0.8 to 1.9 N/m with the mesh and the thickness.", "The cut breaks 60.9 Be–Be (2.12 to 2.62 Å) and 22.4 Au–Be (2.58 to 2.80 Å) bonds per nm², for the two new faces together.", "The slab's two sides differ, so its energy and stress are their means, and any pair of numbers is in the order of the terminations.", "The slab is bare and stoichiometric. A learned potential (PET-OMat) chose its cut and starting positions, from which r²SCAN relaxed it, with its middle held. A reconstruction may have been missed, and no other thickness was tried.", "The values leave out spin–orbit coupling."], "structure": {"cell": {"a": 7.322, "c": 4.26}, "sites": [["Au", "2a", 0, 0, 0], ["Be", "8f", 0.25, 0.25, 0.25], ["Be", "8i", 0.352, 0, 0], ["Be", "8j", 0.2661, 0.5, 0]], "relaxed_in": "r²SCAN", "starting_structure": "a calculated one from the Materials Project", "slab": {"atoms": 39, "thickness_A": 11.0, "surface_cell": {"a": 4.26, "b": 7.32, "gamma": 90.0}}}, "values": {"mean_surface_energy_J_per_m2": 1.17, "work_function_eV": [4.74, 5.04], "mean_tensile_surface_stress_averaged_over_directions_N_per_m": 3.9, "outer_atoms_move_out_from_slab_middle_A": [{"Be": -0.13}, {"Au": -0.26, "Be": 0.06}]}, "ground_state": {"method": "r²SCAN", "program": "dft", "energy_above_hull_meV_per_atom": 128, "magnetic_order": "none"}, "run_times": {"this_property": ["The learned potential PET-OMat, first guess at the structure, which DFT may not use (13 atoms): 8 s on 4 vCPUs (Intel Xeon).", "The learned potential PET-OMat, screening and relaxations of candidate slabs, 3 runs (at most 112 atoms): from 2.2 min (1 face) to 4.9 min (12 faces) on 16 vCPUs, summing to 10 min.", "r²SCAN relaxation in a fixed cell, 4 runs (cell with vacuum): from 18 s (39 atoms, 45 k-points, 6 steps) to 37 s (39 atoms, 49 k-points, 6 steps) on 16 vCPUs, summing to 1.9 min.", "r²SCAN single point, 8 runs: from 7 s (13 atoms, 1,800 k-points) to 53 s (39 atoms, 100 k-points, cell with vacuum) on 16 vCPUs, summing to 2.9 min.", "Together these used 4.0 vCPU-hours.", "These runs were for 4 cuts of its faces together."]}}